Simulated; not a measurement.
{"formula": "In2O3", "space_group": "Pbcn", "property": "Seebeck coefficient against doping and temperature", "of": {"carriers": "electrons"}, "method": {"name": "Boltzmann equation at a constant relaxation time, on r²SCAN's bands with spin–orbit coupling", "program": "The DFT code and BoltzTraP2 26.3.1"}, "notes": ["BoltzTraP2 interpolated the bands from 154 k-points that symmetry leaves distinct, and misses further points near the edges by about 4 meV.", "Each mass is that of one parabolic band with as many electrons and the same conductivity or Seebeck coefficient.", "The values without an axis are for grains of all orientations side by side.", "While one sign of carrier conducts, the coefficient depends on how the relaxation time changes with energy, and not on its length. The second set of values has scattering in proportion to the density of states, which in doped crystals missed measurements by more, nearly always falling short, and sometimes had the wrong sign.", "The highest power factor is sought among the dopings of 10¹⁷ to 10²¹ per cm³ that give the coefficient the carriers' own sign, and leave the Fermi level within 0.5 eV of the gap.", "Doping only moves the Fermi level in the static crystal's bands, which is crude at 10²¹ per cm³. Phonon drag and polarons are left out, and whether the crystal can be so doped or so heated isn't calculated.", "The remaining notes are on the crystal's structure and ground state.", "The gap of an oxide of Zn, Cd, In or tetravalent Sn in r²SCAN is often half the real one."], "caution": "Some of these results are doubtful; see the notes after them.", "values": {"net_doping_per_cm3": [1e+18, 1e+19, 1e+20, 1e+21], "seebeck_coefficient_microvolt_per_K": {"300 K": [-274, -107, -28, null], "600 K": [-364, -178, -55, null], "900 K": [-418, -227, -81, null]}, "seebeck_coefficient_with_scattering_by_density_of_states_microvolt_per_K": {"300 K": [-226, -73, -13, null], "600 K": [-312, -133, -26, null], "900 K": [-364, -176, -42, null]}, "seebeck_coefficient_by_axis_microvolt_per_K": {"a": {"300 K": [-274, -107, -28, null], "600 K": [-364, -178, -55, null], "900 K": [-419, -228, -81, null]}, "b": {"300 K": [-274, -107, -27, null], "600 K": [-364, -178, -55, null], "900 K": [-418, -227, -80, null]}, "c": {"300 K": [-274, -107, -28, null], "600 K": [-364, -178, -55, null], "900 K": [-418, -227, -81, null]}}, "conductivity_over_relaxation_time_1e18_per_ohm_m_s": {"300 K": [0.15, 1.5, 12, null], "600 K": [0.15, 1.4, 12, null], "900 K": [0.14, 1.4, 12, null]}, "conductivity_over_relaxation_time_by_axis_1e18_per_ohm_m_s": {"a": {"300 K": [0.15, 1.4, 12, null], "600 K": [0.14, 1.4, 12, null], "900 K": [0.14, 1.3, 12, null]}, "b": {"300 K": [0.15, 1.5, 12, null], "600 K": [0.15, 1.4, 12, null], "900 K": [0.14, 1.4, 12, null]}, "c": {"300 K": [0.15, 1.5, 12, null], "600 K": [0.15, 1.4, 12, null], "900 K": [0.14, 1.4, 12, null]}}, "fermi_level_above_the_conduction_band_bottom_eV": {"300 K": [-0.01, 0.09, 0.39, null], "600 K": [-0.09, 0.06, 0.38, null], "900 K": [-0.18, 0.02, 0.37, null]}, "conductivity_mass_in_electron_masses": {"300 K": [0.18, 0.19, 0.23, null], "600 K": [0.19, 0.2, 0.23, null], "900 K": [0.2, 0.21, 0.24, null]}, "seebeck_mass_in_electron_masses": {"300 K": [0.18, 0.18, 0.2, null], "600 K": [0.18, 0.18, 0.2, null], "900 K": [0.19, 0.19, 0.2, null]}, "highest_power_factor_over_relaxation_time_1e10_W_per_m_K2_s": {"300 K": 1.7, "600 K": 4.7, "900 K": 8.6}, "doping_at_that_power_factor_per_cm3": {"300 K": 7e+18, "600 K": 2e+19, "900 K": 4e+19}, "seebeck_coefficient_at_that_power_factor_microvolt_per_K": {"300 K": -133, "600 K": -134, "900 K": -134}, "gap_of_these_bands_eV": 1.58}, "structure": {"cell": {"a": 7.974, "b": 5.516, "c": 5.611}, "sites": [["In", "8d", 0.1146, 0.2475, 0.0288], ["O", "4c", 0, 0.9573, 0.25], ["O", "8d", 0.1508, 0.3903, 0.3955]], "relaxed_in": "r²SCAN", "starting_structure": "a calculated one from the Materials Project"}, "ground_state": {"method": "r²SCAN", "program": "dft", "energy_above_hull_meV_per_atom": 39, "magnetic_order": "none"}, "notes_on_the_results": {"notes": ["The bands have a gap of 1.58 eV, against a gap of 1.58 eV without spin–orbit coupling.", "Within 0.3 eV of their bottom, the conduction bands have minima at Γ (one valley).", "A null Seebeck coefficient at one doping is where the Fermi level would lie over 0.5 eV beyond the gap, which wasn't calculated.", "The remaining notes are on the crystal's structure and ground state.", "The crystal lies 39 meV per atom above another structure of this formula, a measured one (COD 2310009) in space group Ia-3."], "on_the_method": {"known_error": "In our only tests with gaps over 1 eV in r²SCAN, on three oxides and TiCoSb, whose gaps reach 2.2 eV, it fell short of all 14 measured coefficients, typically by a third."}}, "run_times": {"this_property": ["r²SCAN+SOC single point with band energies, 4 runs (20 atoms, 36 k-points): from 12 s (bands at 4 k-points) to 43 s (bands at 98 k-points) on 16 vCPUs (AMD EPYC), summing to 1.7 min.", "BoltzTraP2, band interpolation and Boltzmann transport (20 atoms, 16 bands, 154 irreducible k-points): 10 s on 4 vCPUs (Intel Xeon).", "BoltzTraP2, band interpolation and search for valleys (20 atoms, 16 bands, 154 irreducible k-points): 7 s on 4 vCPUs (Intel Xeon).", "Together these used 29 vCPU-minutes."]}}